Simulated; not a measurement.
{"material": "amorphous SiO₂/largely crystalline HfO₂ with an oxide layer of 50% Ce and 50% Gd", "family": "dipole layers between amorphous silica and largely crystalline hafnia", "design": {"dopant": "Ce", "codopant": "Gd", "share": 50}, "added_cations_1e14_per_cm2": {"Ce": 3.63, "Gd": 3.63}, "method": "Learned potentials made this structure. NEP89 quenched the two films, and PET-MAD relaxed them, and then, with every mass set to 25 u, melted the middle of the stack at 5000 K, held it at 3200 K for 4.5 ps, cooled it to 1400 K in 9 ps and then to 100 K, and relaxed it. r²SCAN in VASP at 420 eV (PAW, Γ point, dipole correction) then relaxed it for up to 12 steps, towards 0.12 eV/Å. Atoms tagged 0 stayed where the potentials put them, and those tagged 2 moved as one body. A threshold shift is the vacuum step of a blank, which is the same stack with a layer of HfO₂, less this stack's. The learned potential is poor for open 4f shells, so it melted Y in place of Gd, and only the DFT relaxation tells the two apart. There Gd is trivalent, with its 4f electrons held in the core, so their levels are left out of the gap. Our DFT code has no PAW file of Eu, Gd or Yb with 4f in the core, so VASP calculated these cells. The undoped ones are our DFT code's.", "check_against_measurements": "This method missed its check: for six elements, differences between mean shifts were 0.32 V off, where 0.25 was allowed and predicting no change gives 0.44. That supports a large change's direction, and not its size. The other quantities are unchecked. No measured shift was compared for Ce. Measured with Gd alone, in other stacks: about −0.35 V from a cap of unknown dose, though +0.11 V without the gate's silicon overlayer (Caraveo-Frescas et al., Applied Physics Letters, 2012).", "limits": "There is no silicon channel, gate metal or fixed charge, and the layer was put at the interface by hand. The potentials have no explicit long-range electrostatics. PET-MAD's energies favour large dipoles more than r²SCAN's do, so it probably exaggerates differences between layers. The slab's free faces can set its gap. The melt's height is fixed by an assumed volume for each oxide, which the added thickness mostly repeats.", "note": "This is one small glass. Its step scatters from glass to glass by 0.6 to 1.2 V, depending on the layer, so only the mean of many is a prediction. A state's shares are of its weight inside VASP's PAW spheres, and another division would give other shares.", "zero_of_the_shifts": "The blank only adds HfO₂ to HfO₂, which should shift nothing, yet its vacuum step lies 0.26 ± 0.05 V from that of the stack with no layer, for an unknown cause. So the zero of these shifts is unsure by about that much, and those from the blank were mostly more negative than the measured ones.", "threshold_shift_of_all_cells_V": {"mean": -0.372, "standard_error": 0.061, "cells": 125, "mean_from_the_stack_with_no_layer": -0.116}, "r2SCAN": {"vacuum_step_hafnia_less_silica_eV": -1.806, "slab_gap_eV": 1.335, "highest_filled_state_shares": {"O": 0.92, "Si": 0.0, "Hf": 0.04, "Ce": 0.02, "Gd": 0.02}, "lowest_empty_state_shares": {"O": 0.01, "Si": 0.0, "Hf": 0.0, "Ce": 0.99, "Gd": 0.0}, "threshold_shift_V": 0.44, "largest_force_left_eV_per_angstrom": 0.262, "dopants": {"Ce": {"effective_coordination_number": 4.9, "oxygen_bond_angstrom": 2.248, "share_of_its_oxygens_on_Si": 0.24, "share_of_its_oxygens_on_Hf": 0.59}, "Gd": {"effective_coordination_number": 4.95, "oxygen_bond_angstrom": 2.276, "share_of_its_oxygens_on_Si": 0.53, "share_of_its_oxygens_on_Hf": 0.29}}, "Si_O_Si_bridges": 41, "oxygens_on_one_Si": 14, "O_O_bonds": 0}, "structure_from_the_learned_potentials": {"cell_angstrom": [10.5, 10.5, 30.0], "elements": "O O O O O Si Si O Si Si Si Si O O O O O O Si O O O Si O Si Si O Si Si O O O O O O Si O O O O Si O O O O Si Si Si O O O Si Si Si O O O O O O O Si O O O Si O O Si Si O O Hf O O O Hf Hf O O O O Hf O O Hf O O Hf O Hf O O O Hf O O O O O Hf Hf O O O O O O O Hf O O O O O O O Hf Hf Hf Hf O O O O O Hf O O Hf Hf O O Hf Hf O O Hf Hf O Hf Hf O O O O Ce Gd Ce O O Ce Gd Gd Gd O O O Ce O O O O O O O", "tags": "0001110111010010110000111011001110100011000101001010110000100111100011111221121121211121112222111222211222222112111211222111222222121121121112211111111111111111111111", "positions_angstrom": [[0.65, 7.372, 8.94], [7.923, 1.244, 9.168], [8.606, 9.774, 6.155], [9.291, 7.845, 13.946], [2.846, 9.535, 10.813], [7.895, 6.669, 10.301], [7.054, 9.508, 6.598], [6.705, 6.858, 11.368], [8.085, 2.823, 9.543], [6.044, 7.853, 12.464], [3.577, 5.791, 7.53], [2.951, 8.298, 11.875], [9.646, 9.429, 8.463], [1.666, 3.479, 5.603], [8.891, 7.908, 10.411], [0.365, 2.667, 7.701], [2.888, 4.279, 11.398], [0.72, 5.012, 10.282], [6.63, 6.561, 7.333], [2.725, 1.775, 7.225], [2.504, 6.864, 6.931], [7.392, 6.573, 8.778], [5.858, 0.287, 11.867], [1.198, 1.096, 11.772], [1.272, 0.034, 17.26], [6.426, 0.661, 8.906], [5.632, 0.412, 10.268], [9.985, 4.379, 11.076], [10.016, 9.482, 6.895], [9.395, 3.806, 5.83], [9.466, 3.013, 10.365], [8.736, 5.442, 10.947], [4.501, 0.274, 12.645], [0.58, 0.2, 6.712], [6.882, 1.467, 12.374], [1.262, 1.297, 7.714], [8.175, 3.65, 8.143], [7.003, 2.709, 5.904], [6.83, 3.28, 10.504], [6.552, 7.428, 13.945], [0.353, 3.848, 6.555], [1.536, 0.612, 9.143], [5.041, 6.431, 7.622], [4.924, 3.192, 12.497], [3.737, 4.37, 6.784], [2.988, 5.307, 15.374], [5.783, 1.675, 6.213], [3.136, 2.977, 6.219], [1.892, 10.452, 15.763], [4.432, 2.27, 5.486], [2.358, 6.906, 11.218], [7.929, 3.869, 6.557], [2.266, 5.463, 10.475], [1.525, 0.01, 10.669], [6.676, 9.743, 8.171], [6.801, 7.912, 6.428], [5.627, 1.62, 7.848], [6.175, 0.134, 5.772], [7.336, 4.06, 13.047], [0.434, 5.36, 7.171], [0.163, 8.031, 6.478], [10.177, 8.491, 9.652], [0.354, 9.369, 10.782], [10.204, 10.235, 17.127], [4.497, 7.906, 12.17], [0.928, 6.899, 7.384], [2.892, 5.455, 8.962], [7.207, 5.324, 6.446], [6.512, 3.079, 12.134], [3.414, 3.688, 12.818], [2.591, 2.506, 13.608], [1.99, 6.601, 15.457], [0.109, 2.889, 19.233], [1.605, 0.207, 22.501], [10.35, 8.313, 24.511], [8.73, 6.794, 18.615], [0.585, 5.808, 16.803], [3.352, 1.624, 22.984], [4.882, 3.813, 19.353], [0.076, 1.426, 20.827], [6.854, 0.254, 24.456], [10.043, 4.058, 17.675], [10.35, 6.872, 22.987], [6.875, 6.777, 20.916], [7.349, 5.298, 15.711], [9.145, 8.66, 17.945], [5.101, 7.987, 22.697], [3.416, 6.42, 20.751], [1.6, 10.426, 20.259], [5.077, 6.553, 18.636], [5.102, 9.46, 24.086], [8.613, 5.459, 22.502], [3.352, 0.255, 24.457], [8.599, 7.985, 22.7], [8.6, 3.698, 16.255], [3.195, 1.278, 20.773], [10.233, 4.142, 12.641], [6.848, 8.313, 24.514], [5.101, 2.738, 22.694], [6.853, 5.503, 24.456], [5.102, 4.21, 24.084], [6.687, 2.688, 19.179], [4.018, 1.703, 16.425], [10.355, 5.504, 24.461], [3.352, 5.505, 24.459], [3.353, 8.315, 24.512], [8.613, 0.207, 22.502], [1.604, 5.457, 22.502], [10.354, 0.253, 24.459], [1.507, 5.628, 20.318], [1.95, 3.856, 19.368], [8.602, 2.736, 22.699], [9.863, 5.199, 15.369], [7.783, 9.967, 18.835], [1.422, 1.375, 18.298], [1.601, 7.985, 22.7], [5.979, 0.002, 15.187], [3.559, 7.97, 18.765], [3.35, 6.875, 22.986], [6.849, 6.874, 22.987], [1.602, 9.46, 24.086], [2.111, 4.283, 16.34], [7.054, 2.845, 17.281], [10.442, 7.685, 16.674], [5.107, 0.211, 22.501], [10.354, 3.063, 24.508], [8.602, 9.459, 24.086], [6.85, 3.064, 24.51], [1.605, 2.736, 22.697], [1.604, 4.209, 24.086], [8.733, 0.371, 20.324], [3.354, 3.063, 24.511], [5.21, 9.195, 19.159], [5.338, 5.543, 20.305], [6.851, 1.626, 22.986], [10.432, 6.824, 20.903], [10.182, 4.41, 20.404], [8.605, 4.209, 24.086], [4.829, 0.135, 20.441], [10.226, 9.551, 19.828], [8.658, 5.856, 20.341], [10.353, 1.622, 22.984], [5.103, 5.46, 22.5], [7.209, 4.415, 20.068], [9.887, 10.409, 14.038], [1.838, 6.584, 18.563], [5.891, 10.217, 17.204], [3.638, 0.666, 14.479], [8.077, 9.555, 14.292], [3.156, 9.18, 20.528], [2.1, 9.53, 18.286], [3.451, 2.968, 17.839], [0.765, 8.602, 14.728], [0.256, 2.08, 13.441], [8.508, 5.73, 13.696], [2.294, 8.761, 13.27], [7.588, 8.655, 16.538], [8.714, 2.061, 19.242], [6.019, 6.731, 16.411], [9.271, 2.423, 15.045], [6.761, 1.219, 20.837], [4.394, 5.376, 16.171], [4.494, 8.4, 16.879], [3.334, 4.95, 13.847], [6.696, 9.378, 12.23], [5.148, 1.298, 18.798]]}, "structure_after_r2SCAN": {"cell_angstrom": [10.5, 10.5, 30.0], "elements": "O O O O O Si Si O Si Si Si Si O O O O O O Si O O O Si O Si Si O Si Si O O O O O O Si O O O O Si O O O O Si Si Si O O O Si Si Si O O O O O O O Si O O O Si O O Si Si O O Hf O O O Hf Hf O O O O Hf O O Hf O O Hf O Hf O O O Hf O O O O O Hf Hf O O O O O O O Hf O O O O O O O Hf Hf Hf Hf O O O O O Hf O O Hf Hf O O Hf Hf O O Hf Hf O Hf Hf O O O O Ce Gd Ce O O Ce Gd Gd Gd O O O Ce O O O O O O O", "tags": "0001110111010010110000111011001110100011000101001010110000100111100011111221121121211121112222111222211222222112111211222111222222121121121112211111111111111111111111", "positions_angstrom": [[0.65, 7.372, 8.94], [7.923, 1.244, 9.168], [8.606, 9.774, 6.155], [9.35, 8.008, 13.769], [2.896, 9.472, 10.667], [7.978, 6.629, 10.268], [7.054, 9.508, 6.598], [6.92, 6.749, 11.494], [8.12, 2.813, 9.53], [6.101, 7.865, 12.352], [3.577, 5.791, 7.53], [3.049, 8.247, 11.732], [9.646, 9.429, 8.463], [1.666, 3.479, 5.603], [8.939, 7.889, 10.412], [0.365, 2.667, 7.701], [3.083, 4.334, 11.38], [0.836, 4.868, 10.226], [6.63, 6.561, 7.333], [2.725, 1.775, 7.225], [2.504, 6.864, 6.931], [7.392, 6.573, 8.778], [5.914, 0.258, 11.8], [1.413, 1.051, 11.814], [1.555, 0.364, 17.108], [6.426, 0.661, 8.906], [5.593, 0.475, 10.244], [10.07, 4.31, 11.0], [10.016, 9.482, 6.895], [9.395, 3.806, 5.83], [9.514, 2.935, 10.351], [8.852, 5.383, 10.802], [4.593, 0.112, 12.623], [0.58, 0.2, 6.712], [6.962, 1.411, 12.34], [1.262, 1.297, 7.714], [8.175, 3.65, 8.143], [7.003, 2.709, 5.904], [6.896, 3.287, 10.524], [6.46, 7.639, 13.913], [0.353, 3.848, 6.555], [1.536, 0.612, 9.143], [5.041, 6.431, 7.622], [5.072, 3.151, 12.568], [3.737, 4.37, 6.784], [3.243, 5.477, 15.324], [5.783, 1.675, 6.213], [3.136, 2.977, 6.219], [2.058, 10.806, 15.557], [4.432, 2.27, 5.486], [2.337, 6.873, 11.186], [7.929, 3.869, 6.557], [2.325, 5.434, 10.46], [1.606, -0.006, 10.65], [6.676, 9.743, 8.171], [6.801, 7.912, 6.428], [5.627, 1.62, 7.848], [6.175, 0.134, 5.772], [7.521, 4.001, 13.056], [0.434, 5.36, 7.171], [0.163, 8.031, 6.478], [10.206, 8.509, 9.65], [0.39, 9.392, 10.783], [10.484, 10.546, 17.051], [4.615, 7.812, 11.832], [0.928, 6.899, 7.384], [2.892, 5.455, 8.962], [7.207, 5.324, 6.446], [6.655, 3.05, 12.149], [3.61, 3.821, 12.808], [2.736, 2.703, 13.607], [2.276, 6.785, 15.365], [0.484, 3.241, 19.071], [2.024, 0.589, 22.304], [10.768, 8.694, 24.314], [9.2, 7.107, 18.45], [0.831, 6.119, 16.667], [3.771, 2.006, 22.787], [5.267, 4.18, 19.266], [0.469, 1.814, 20.649], [7.272, 0.636, 24.258], [10.319, 4.426, 17.58], [10.769, 7.254, 22.79], [7.297, 7.156, 20.726], [7.6, 5.575, 15.563], [9.409, 8.972, 17.729], [5.519, 8.369, 22.5], [3.812, 6.802, 20.564], [1.967, 10.783, 20.095], [5.43, 6.918, 18.46], [5.52, 9.842, 23.889], [9.031, 5.84, 22.304], [3.77, 0.636, 24.26], [9.017, 8.366, 22.502], [8.88, 4.016, 16.202], [3.598, 1.637, 20.595], [10.329, 4.183, 12.579], [7.266, 8.695, 24.317], [5.52, 3.12, 22.497], [7.272, 5.885, 24.259], [5.52, 4.591, 23.887], [7.074, 3.05, 19.08], [4.37, 1.868, 16.418], [10.773, 5.885, 24.264], [3.77, 5.887, 24.262], [3.771, 8.696, 24.314], [9.031, 0.589, 22.304], [2.022, 5.839, 22.305], [10.772, 0.634, 24.262], [1.904, 5.968, 20.15], [2.335, 4.19, 19.195], [9.021, 3.117, 22.502], [10.124, 5.474, 15.241], [8.133, 10.269, 18.718], [1.745, 1.721, 18.112], [2.02, 8.367, 22.503], [6.275, 0.282, 15.03], [3.869, 8.31, 18.592], [3.769, 7.256, 22.789], [7.268, 7.256, 22.79], [2.021, 9.841, 23.889], [2.335, 4.457, 16.255], [7.283, 3.195, 17.172], [10.712, 7.992, 16.475], [5.525, 0.593, 22.304], [10.772, 3.444, 24.311], [9.021, 9.84, 23.889], [7.269, 3.446, 24.313], [2.023, 3.117, 22.5], [2.023, 4.59, 23.889], [9.133, 0.714, 20.139], [3.773, 3.445, 24.314], [5.536, 9.56, 18.946], [5.748, 5.942, 20.13], [7.27, 2.007, 22.788], [10.849, 7.173, 20.725], [10.592, 4.762, 20.243], [9.024, 4.591, 23.888], [5.201, 0.484, 20.274], [10.638, 9.924, 19.732], [9.076, 6.203, 20.18], [10.772, 2.004, 22.787], [5.522, 5.842, 22.303], [7.609, 4.814, 19.851], [9.983, 10.598, 13.935], [2.194, 6.915, 18.396], [6.19, 10.575, 17.077], [3.905, 0.957, 14.426], [8.149, 9.711, 14.079], [3.527, 9.55, 20.329], [2.442, 9.872, 18.092], [3.866, 3.35, 17.724], [0.879, 8.862, 14.508], [0.474, 2.169, 13.491], [8.72, 5.796, 13.509], [2.478, 8.686, 13.152], [7.838, 8.933, 16.382], [9.096, 2.396, 19.039], [6.211, 7.024, 16.207], [9.561, 2.639, 15.138], [7.176, 1.595, 20.676], [4.619, 5.507, 16.195], [4.756, 8.708, 16.7], [3.656, 5.104, 13.807], [6.791, 9.352, 12.024], [5.55, 1.665, 18.689]]}, "run_times": ["melt and quench of 2 cells with the learned potential PET-MAD, 64 runs (166 atoms): 2,301 to 6,951 s each on 4 vCPUs (AMD EPYC, Intel Xeon).", "r²SCAN relaxation in VASP, 128 runs (166 atoms): 1,410 to 22,341 s each on 16 vCPUs (AMD EPYC, Intel Xeon).", "HSE06 single point in VASP, 4 runs (166 atoms): 1,555 to 2,785 s each on 16 vCPUs (AMD EPYC, Intel Xeon)."]}